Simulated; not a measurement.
{"series": "Knocking atoms off Si(100)-(2×1), with one H on each dimer atom, then modified (added HCl: 1 in the cell, or 0.8 per nm²), along the normal", "what_changes": "the kicked atoms", "about": "These values are gathered from the members' own records, and the series may have further members that aren't given here. A pair of members is compared in the methods that have both. The methods disagree on it if two put it in opposite orders, each by more than any stated margin, and it's otherwise too close to tell if one is within that margin. Signs are counted likewise. A percentage is null where the mean size is within the margin. Agreement between methods doesn't show that they're right.", "quantities": [{"quantity": "the least kick that takes it off, in eV", "methods_and_checks": ["Molecular dynamics in r²SCAN in VASP, on few k-points, with each threshold found to within 3%. Where surfaces are compared, each has one site, chosen for its few bonds to the host, and beside a foreign atom if any is. It needn't be the easiest site. A group's atoms all get the same velocity, and the threshold for a recoil of just one of them could be quite different. A sample was searched again in other functionals. Three thresholds in r²SCAN were checked against electron-beam damage. A threshold's largest part is the energy to free an atom, which was checked by 24 elements' cohesive energies, without zero-point or spin–orbit terms. In r²SCAN those are a mean of 0.36 eV (6%) off, and the differences between elements 0.51 eV (25%), of which 94% have the right sign. The three thresholds meet the marks that were set beforehand, but those differences miss theirs, of 20%, so a comparison between elemental solids is rough."], "members": [{"member": "Cl from atom 81, with 1 bond to Si", "r²SCAN": 4.93}, {"member": "H from atom 77, with 1 bond to Si", "r²SCAN": 3.6}, {"member": "SiH₂ from atom 71, with 2 bonds to Si", "r²SCAN": 6.27}]}, {"quantity": "the frozen removal energy, in eV", "methods_and_checks": ["In VASP, on few k-points. The energy to take the kicked atoms far away with every atom frozen, theirs and the slab's, as single points on the r²SCAN structure. The slab and the free atoms are each neutral, and each the lowest that a few starting spins led to. The other methods start from r²SCAN's electronic states, and only rVV10 has long-range dispersion. Nothing relaxes, so it's more than a desorption energy. It can't be measured."], "members": [{"member": "Cl from atom 81, with 1 bond to Si", "r²SCAN": 4.14, "r²SCAN+rVV10": 4.23, "PBEsol": 4.41, "RPBE": 3.91, "HSE06": 4.16}, {"member": "H from atom 77, with 1 bond to Si", "r²SCAN": 3.5, "r²SCAN+rVV10": 3.52, "PBEsol": 3.5, "RPBE": 3.35, "HSE06": 3.49}, {"member": "SiH₂ from atom 71, with 2 bonds to Si", "r²SCAN": 5.1, "r²SCAN+rVV10": 5.17, "PBEsol": 5.06, "RPBE": 4.37, "HSE06": 5.06}], "agreement": {"margin": 0.1, "all methods": {"on_each_member's_sign": {"agree": 3, "disagree": 0}, "on_each_pair's_order": {"agree": 3, "disagree": 0}}, "r²SCAN+rVV10 against r²SCAN": {"on_each_member's_sign": {"agree": 3, "disagree": 0}, "on_each_pair's_order": {"agree": 3, "disagree": 0}, "mean_difference": 0.06, "mean_absolute_difference_as_percent_of_the_mean_size": 1.4, "mean_absolute_difference_in_changes_between_members_as_percent_of_their_mean_size": 4.4}, "PBEsol against r²SCAN": {"on_each_member's_sign": {"agree": 3, "disagree": 0}, "on_each_pair's_order": {"agree": 3, "disagree": 0}, "mean_difference": 0.0767, "mean_absolute_difference_as_percent_of_the_mean_size": 2.4, "mean_absolute_difference_in_changes_between_members_as_percent_of_their_mean_size": 19.4}, "RPBE against r²SCAN": {"on_each_member's_sign": {"agree": 3, "disagree": 0}, "on_each_pair's_order": {"agree": 3, "disagree": 0}, "mean_difference": -0.37, "mean_absolute_difference_as_percent_of_the_mean_size": 8.7, "mean_absolute_difference_in_changes_between_members_as_percent_of_their_mean_size": 36.2}, "HSE06 against r²SCAN": {"on_each_member's_sign": {"agree": 3, "disagree": 0}, "on_each_pair's_order": {"agree": 3, "disagree": 0}, "mean_difference": -0.01, "mean_absolute_difference_as_percent_of_the_mean_size": 0.5, "mean_absolute_difference_in_changes_between_members_as_percent_of_their_mean_size": 3.8}}}]}